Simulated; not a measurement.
{"formula": "CeO2", "space_group": "Fm-3m", "property": "point defect", "of": {"defect": "interstitial Li"}, "method": {"name": "HSE06 supercell at one k-point, with the atoms relaxed from where r²SCAN left them after a search in PBEsol, and corrected for its size, with r²SCAN's changes of energy in a larger supercell of 117 atoms", "program": "VASP 6.6.1, with our DFT code for the band gap and the permittivities, and pydefect 0.10.1 for the correction", "known_error": "This sort of defect wasn't checked systematically, but donors' levels deeper than 0.1 eV were 0.3 eV from measured ones on average, and anion vacancies' 0.5 eV; those tests had no larger supercell and no relaxation in the hybrid."}, "notes": ["Charges from +1 to −1 were calculated, in a supercell of 60 atoms whose images lie 10.2 Å apart. There, at one mean-value k-point, away from Γ, VASP relaxed four defect structures with PBEsol, and then, with r²SCAN, the best at each charge that the defect held. A relaxation stops, often at its first step in the second functional, once it is predicted to gain under 4 meV more in the first or 8 meV in the second, and that gain is counted. One that runs out of steps may have up to 50 meV left. The size correction (after Kumagai and Oba) uses a static permittivity of 29.", "Only the nearest neighbours are listed, so longer bonds may be left out.", "The remaining notes are on the crystal's structure and ground state.", "The gap in r²SCAN is typically 20 to 30% too narrow, by our tests."], "caution": "Some of these results are doubtful; see the notes after them.", "values": {"host_band_gap_eV": 3.51, "stable_charges": null, "transition_levels": [{"charges": "+1/0", "above_valence_band_eV": null, "below_conduction_band_eV": null}]}, "structure": {"cell": {"a": 5.438}, "sites": [["Ce", "4a", 0, 0, 0], ["O", "8c", 0.25, 0.25, 0.25]], "relaxed_in": "r²SCAN", "starting_structure": "a measured one from the Crystallography Open Database"}, "ground_state": {"method": "r²SCAN", "program": "our DFT code", "energy_above_hull_meV_per_atom": 0, "magnetic_order": "none"}, "notes_on_the_results": {"notes": ["VASP then relaxed the perfect cell and two of the defect's structures in HSE06, on the same lattice. The perfect cell's atoms hardly moved. The valence-band top is the perfect cell's highest level, moved by r²SCAN's step from its k-point to the true top, and the gap of 3.5 eV is HSE06's by our DFT code.", "The study in r²SCAN has these doubts. An electron traps itself beside it by 0.31 eV, and in the perfect crystal by 0.26 eV, so the defect hardly binds it, and the energy and levels at a charge of 0 aren't counted. The hybrid started only from its structures, so a level beside a charge of 0 isn't settled here either.", "With r²SCAN, VASP also relaxed the states that are stable or nearly so in a larger supercell, of 117 atoms whose images lie 12.8 Å apart, and corrected them likewise. That changed their energies by +0.02 eV at +1 and 0.00 eV at 0. HSE06 wasn't run in that cell, and its energies at those charges are given the same changes.", "As the Fermi level rises through the gap, the defect's charge seems to go from +1 to 0. (+1/0) isn't settled, and came out 3.10 eV above the valence-band top and 0.41 eV below the conduction-band bottom. No negative state was found to be stable in the gap (but no starting structure put a second electron into the first one's distortion).", "Counting from the valence-band top, the study from r²SCAN's energies, in the same gap, has (+1/0) at 3.21 eV. That study's energy at a charge of 0 isn't plain r²SCAN's, whose self-interaction tends to spread a carrier. The trapped electron's energy is taken from its orbital, as calculated in the same structure without that carrier. Not all of that study's levels are settled.", "At a charge of +1, it has 8 O at 2.29 to 2.32 Å and 1 Ce at 2.79 Å. At a charge of 0, with one unpaired electron and 80% of the atoms' spin on one Ce, it has 8 O at 2.30 to 2.34 Å and 5 Ce at 2.80 Å.", "The defect's own relaxation in HSE06 gained 0.00 eV at +1 and 0.04 eV at 0. With self-interaction taken out, the study in r²SCAN traps an electron 0.31 eV from the conduction-band bottom, at a charge of 0. Methods can differ by half an eV or more on such a carrier, even on one structure.", "The following capture's numbers are only for information, and aren't settled, since its level isn't. At a charge of 0 the defect can capture a hole from the valence-band top, which frees 3.10 eV. The atoms then move, by 1.0 amu^½ Å in mass-weighted distance, and give 0.62 eV to phonons, so the emission peaks at 2.48 eV. Of that relaxation, 0.21 eV is the correction for the cell's size, mostly for the ions' polarisation beyond it. The motion and its forces are only those within the cell. By the forces that set off that motion, the phonons' mean energy is 65 meV, and so the Huang–Rhys factor is 9.5. That makes the band 0.47 eV wide at half its height in the cold, and 0.51 eV at 300 K. The two states' parabolas cross 2.5 eV up, which is the classical barrier to capture without light. Any error in HSE06's gap passes into these energies.", "Much of the conduction-band bottom lies on Ce, whose 4f levels r²SCAN misplaces, so the defect's levels are less sure than usual.", "HSE06 often makes so wide a gap too narrow, by a few tenths of an eV or, in the widest, by over 2 eV, so levels may lie further from one edge or both than is given, and one just inside the true gap may be missed."]}, "run_times": {"this_property": ["Our DFT code, r²SCAN single point (3 atoms, 6×6×6 k-mesh): 2 s on 4 vCPUs (AMD EPYC).", "Our DFT code, HSE06 single point with band energies (3 atoms, 6×6×6 k-mesh, bands at 4 k-points): 15 s on 16 vCPUs (AMD EPYC).", "Our DFT code, r²SCAN single point with band energies (3 atoms, 432 k-points, bands at 4 k-points): 3 s on 4 vCPUs (AMD EPYC).", "Our DFT code, r²SCAN DFPT Γ-point phonons, permittivity and Born charges with their ground state (3 atoms, 7×7×7 k-mesh, 8×8×8 k-mesh for the field's response in a reduced basis, 12×12×12 k-mesh for the sum of the electric susceptibility): 41 s on 4 vCPUs (AMD EPYC).", "pydefect, finite-size charge corrections, 12 runs: 2 to 3 s each on 4 vCPUs, summing to 29 s.", "Its runs, timed or not, include those on the perfect crystal, and the semilocal search for the defect's structures."]}}